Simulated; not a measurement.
{"formula": "SrCo2Sb2", "space_group": "I4/mmm", "property": "electric field gradients and quadrupole couplings", "method": {"name": "r²SCAN", "program": "dft", "known_error": "In our tests on 74 crystals, none a known magnet or with a U, 83 quadrupole couplings lay typically 10% from the measured ones, but small ones can be far off, and in four salts with nearly degenerate d orbitals Fe's Mössbauer splittings were mostly 1.6 to 3 times too large."}, "notes": ["The gradients are for atoms at rest. Vzz is the tensor's principal value of largest size. A coupling is the size of eQVzz/h, for the isotope's tabulated quadrupole moment Q (Stone, IAEA, INDC(NDS)-0833, 2021).", "Spin–orbit coupling is left out, which can move the gradients at and beside Sb. In our tests it moved some heavy elements' by next to nothing, and Bi's in Bi₂Se₃ by over half.", "The gradients are those of the magnetic state, whose order, uneven filling of the orbitals or slight distortion can give a site a gradient or an asymmetry that the structure's symmetry forbids. Where it makes a site's atoms differ, the largest is given. An NQR line leaves out the hyperfine field of that order, which would split it.", "The remaining notes are on the crystal's structure and ground state.", "r²SCAN puts the magnetic metals Cr, Fe and Co too low in energy beside many of their compounds, so one that has been made can seem unstable, most of all where that element is among its competing phases.", "r²SCAN can give a metal moments that are too large, or that the real one lacks, and can choose the wrong order."], "caution": "Some of these results are doubtful; see the notes after them.", "values": {"sites": {"Sr": {"Vzz_1e21_V_per_m2": -2.27, "asymmetry": 0.0, "isotope": "87Sr", "quadrupole_coupling_size_MHz": 16.7, "highest_NQR_line_MHz": 2.79}, "Co": {"Vzz_1e21_V_per_m2": -3.97, "asymmetry": 0.0, "isotope": "59Co", "quadrupole_coupling_size_MHz": 40.3, "highest_NQR_line_MHz": 8.64}, "Sb": {"Vzz_1e21_V_per_m2": 20.5, "asymmetry": 0.0, "Vzz_axis": "along c", "isotope": "121Sb", "quadrupole_coupling_size_MHz": 269, "highest_NQR_line_MHz": 80.6}}}, "structure": {"cell": {"a": 4.384, "c": 11.01}, "sites": [["Sr", "2a", 0, 0, 0], ["Co", "4d", 0, 0.5, 0.25], ["Sb", "4e", 0, 0, 0.3583]], "relaxed_in": "r²SCAN", "starting_structure": "a calculated one from the Alexandria database"}, "ground_state": {"method": "r²SCAN", "program": "dft", "energy_above_hull_meV_per_atom": 159, "magnetic_order": "ferromagnetic"}, "notes_on_the_results": {"notes": ["By Löwdin's projections, Sb's p orbital along the axis of Vzz holds 1.10 electrons, and the two across it 1.28 each on average. These counts move charge from anions to cations, so they compare only between sites with like neighbours, and to about 0.03 electron. In our tests an imbalance of under 0.2 electron followed the gradient poorly.", "At Sr and Co, a coarser mesh of k-points may change the gradient by up to a quarter, or by 0.04 × 10²¹ V/m² where it is small."]}, "run_times": {"this_property": ["r²SCAN single point with electric field gradients (5 atoms, 4,000 k-points, spin-polarised): 30 s on 16 vCPUs (AMD EPYC).", "r²SCAN single point with electric field gradients (5 atoms, 1,728 k-points, spin-polarised): 44 s on 4 vCPUs (AMD EPYC).", "r²SCAN single point (5 atoms, 864 k-points, spin-polarised): 55 s on 4 vCPUs (AMD EPYC).", "Together these used 15 vCPU-minutes."]}}